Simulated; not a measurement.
{"formula": "CoPt2S4", "space_group": "Imma", "property": "band gap", "method": {"name": "HSE06, without phonons or spin–orbit coupling, but for the values that name the coupling", "program": "dft", "known_error": "In our tests HSE06 closed several narrow gaps, of up to 0.3 eV, and an optical one of 0.75 eV. A zero can also be false where the real crystal has a lower symmetry."}, "notes": ["The calculation keeps the crystal's symmetry, so it could miss a gap that needs orbitals or charges to order, or atoms to pair."], "structure": {"cell": {"a": 6.791, "b": 7.005, "c": 9.779}, "sites": [["Co", "4c", 0.25, 0.25, 0.25], ["Pt", "4a", 0, 0, 0], ["Pt", "4e", 0, 0.25, 0.6293], ["S", "8h", 0, 0.0317, 0.2441], ["S", "8i", 0.2353, 0.25, 0.019]], "relaxed_in": "r²SCAN", "starting_structure": "a guess, made by putting other elements into another crystal's structure, and relaxing or resizing it with learned potentials"}, "values": {"band_gap_eV": 0.0, "band_gap_with_spin_orbit_eV": 0.0}, "ground_state": {"method": "r²SCAN", "program": "dft", "energy_above_hull_meV_per_atom": 98, "band_gap_eV": 0.0, "band_gap_with_spin_orbit_eV": 0.0, "magnetic_order": "none"}, "notes_on_the_results": {"notes": ["When HSE06 is made self-consistent with spin–orbit coupling, there is still no gap."]}, "run_times": {"this_property": ["HSE06 single point with band energies (14 atoms, 4×4×4 k-mesh, bands at 3 k-points): 27 s on 16 vCPUs (AMD EPYC).", "HSE06 single point (14 atoms, 4×4×4 k-mesh): 23 s on 16 vCPUs (Intel Xeon).", "r²SCAN+SOC single point with band energies (14 atoms, 5×5×5 k-mesh, with a search for the band edges over many further k-points): 12 s on 16 vCPUs (AMD EPYC).", "HSE06+SOC single point (14 atoms, 4×4×4 k-mesh): 3.2 min on 16 vCPUs (AMD EPYC).", "Together these used 67 vCPU-minutes."]}}